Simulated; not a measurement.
{"series": "Adatoms on Pt(111)", "what_changes": "the adatom", "about": "These values are gathered from the members' own records, and the series may have further members that aren't given here. A pair of members is compared in the methods that have both. The methods disagree on it if two put it in opposite orders, each by more than any stated margin, and it's otherwise too close to tell if one is within that margin. Signs are counted likewise. A percentage is null where the mean size is within the margin. Agreement between methods doesn't show that they're right.", "quantities": [{"quantity": "barrier for hopping, in the easiest direction, in eV", "methods_and_checks": ["Plane-wave PAW in the DFT code. Sites and paths were searched on a learned potential that was corrected to each member's first method, and were converged in every semilocal one, while any hybrid's values are single points. A barrier for hopping is the highest saddle on the lowest route that was found from the adatom's lowest site to a copy of it, less that site's energy. On flat faces, mostly of metals, r²SCAN+rVV10's barriers have a median error of 26% against 87 measurements, which misses our mark of 20%."], "members": [{"member": "H", "note": "Its own record lists a doubt.", "r²SCAN+rVV10": 0.089, "PBEsol": 0.079, "RPBE": 0.07}, {"member": "B", "note": "Its own record lists a doubt.", "r²SCAN+rVV10": 0.533, "PBEsol": 0.52, "RPBE": 0.495}, {"member": "N", "note": "Its own record lists a doubt.", "r²SCAN+rVV10": 0.873, "PBEsol": 0.855, "RPBE": 0.756}, {"member": "O", "note": "Its own record lists a doubt.", "r²SCAN+rVV10": 0.735, "PBEsol": 0.674, "RPBE": 0.575}, {"member": "F", "note": "Its own record lists a doubt.", "r²SCAN+rVV10": 0.17, "PBEsol": 0.195, "RPBE": 0.25}, {"member": "Na", "note": "Its own record lists a doubt.", "r²SCAN+rVV10": 0.027, "PBEsol": 0.026, "RPBE": 0.025}, {"member": "Mg", "note": "Its own record lists a doubt.", "r²SCAN+rVV10": 0.145, "PBEsol": 0.134, "RPBE": 0.126}, {"member": "Al", "note": "Its own record lists a doubt.", "r²SCAN+rVV10": 0.263, "PBEsol": 0.243, "RPBE": 0.229}, {"member": "Si", "note": "Its own record lists a doubt.", "r²SCAN+rVV10": 0.365, "PBEsol": 0.343, "RPBE": 0.329}, {"member": "P", "note": "Its own record lists a doubt.", "r²SCAN+rVV10": 0.568, "PBEsol": 0.529, "RPBE": 0.518}, {"member": "S", "note": "Its own record lists a doubt.", "r²SCAN+rVV10": 0.764, "PBEsol": 0.728, "RPBE": 0.691}, {"member": "Cl", "note": "Its own record lists a doubt.", "r²SCAN+rVV10": 0.306, "PBEsol": 0.369, "RPBE": 0.162}, {"member": "Ti", "note": "Its own record lists a doubt.", "r²SCAN+rVV10": 0.244, "PBEsol": 0.263, "RPBE": 0.229}, {"member": "V", "note": "Its own record lists a doubt.", "r²SCAN+rVV10": 0.212, "PBEsol": 0.401, "RPBE": 0.377}, {"member": "Cr", "note": "Its own record lists a doubt.", "r²SCAN+rVV10": 0.148, "PBEsol": 0.147, "RPBE": 0.133}, {"member": "Mn", "note": "Its own record lists a doubt.", "r²SCAN+rVV10": 0.156, "PBEsol": 0.157, "RPBE": 0.14}, {"member": "Fe", "note": "Its own record lists a doubt.", "r²SCAN+rVV10": 0.231, "PBEsol": 0.225, "RPBE": 0.204}, {"member": "Co", "note": "Its own record lists a doubt.", "r²SCAN+rVV10": 0.159, "PBEsol": 0.232, "RPBE": 0.186}, {"member": "Ni", "note": "Its own record lists a doubt.", "r²SCAN+rVV10": 0.247, "PBEsol": 0.251, "RPBE": 0.217}, {"member": "Cu", "note": "Its own record lists a doubt.", "r²SCAN+rVV10": 0.197, "PBEsol": 0.194, "RPBE": 0.165}, {"member": "Ga", "note": "Its own record lists a doubt.", "r²SCAN+rVV10": 0.185, "PBEsol": 0.172, "RPBE": 0.134}, {"member": "Ge", "note": "Its own record lists a doubt.", "r²SCAN+rVV10": 0.273, "PBEsol": 0.252, "RPBE": 0.231}, {"member": "Y", "note": "Its own record lists a doubt.", "r²SCAN+rVV10": 0.145, "PBEsol": 0.156, "RPBE": 0.136}, {"member": "Zr", "note": "Its own record lists a doubt.", "r²SCAN+rVV10": 0.189, "PBEsol": 0.209, "RPBE": 0.176}, {"member": "Nb", "note": "Its own record lists a doubt.", "r²SCAN+rVV10": 0.267, "PBEsol": 0.264, "RPBE": 0.246}, {"member": "Mo", "note": "Its own record lists a doubt.", "r²SCAN+rVV10": 0.416, "PBEsol": 0.427, "RPBE": 0.404}, {"member": "Ru", "note": "Its own record lists a doubt.", "r²SCAN+rVV10": 0.251, "PBEsol": 0.269, "RPBE": 0.246}, {"member": "Rh", "note": "Its own record lists a doubt.", "r²SCAN+rVV10": 0.165, "PBEsol": 0.247, "RPBE": 0.227}, {"member": "Pd", "note": "Its own record lists a doubt.", "r²SCAN+rVV10": 0.255, "PBEsol": 0.242, "RPBE": 0.21}, {"member": "Ag", "note": "Its own record lists a doubt.", "r²SCAN+rVV10": 0.126, "PBEsol": 0.132, "RPBE": 0.1}, {"member": "In", "note": "Its own record lists a doubt.", "r²SCAN+rVV10": 0.107, "PBEsol": 0.103, "RPBE": 0.072}, {"member": "Sn", "note": "Its own record lists a doubt.", "r²SCAN+rVV10": 0.19, "PBEsol": 0.177, "RPBE": 0.161}, {"member": "Sb", "note": "Its own record lists a doubt.", "r²SCAN+rVV10": 0.289, "PBEsol": 0.268, "RPBE": 0.255}, {"member": "Hf", "note": "Its own record lists a doubt.", "r²SCAN+rVV10": 0.19, "PBEsol": 0.218, "RPBE": 0.177}, {"member": "Ta", "note": "Its own record lists a doubt.", "r²SCAN+rVV10": 0.246, "PBEsol": 0.258, "RPBE": 0.226}, {"member": "W", "note": "Its own record lists a doubt.", "r²SCAN+rVV10": 0.42, "PBEsol": 0.42, "RPBE": 0.381}, {"member": "Re", "note": "Its own record lists a doubt.", "r²SCAN+rVV10": 0.411, "PBEsol": 0.54, "RPBE": 0.498}, {"member": "Os", "note": "Its own record lists a doubt.", "r²SCAN+rVV10": 0.359, "PBEsol": 0.387, "RPBE": 0.361}, {"member": "Ir", "note": "Its own record lists a doubt.", "r²SCAN+rVV10": 0.374, "PBEsol": 0.361, "RPBE": 0.362}, {"member": "Pt", "note": "Its own record lists a doubt.", "r²SCAN+rVV10": 0.375, "PBEsol": 0.335, "RPBE": 0.316}, {"member": "Au", "note": "Its own record lists a doubt.", "r²SCAN+rVV10": 0.215, "PBEsol": 0.208, "RPBE": 0.171}, {"member": "Pb", "note": "Its own record lists a doubt.", "r²SCAN+rVV10": 0.14, "PBEsol": 0.133, "RPBE": 0.118}, {"member": "Bi", "note": "Its own record lists a doubt.", "r²SCAN+rVV10": 0.235, "PBEsol": 0.216, "RPBE": 0.205}], "agreement": {"margin": 0.02, "all methods": {"on_each_member's_sign": {"agree": 43, "disagree": 0}, "on_each_pair's_order": {"agree": 701, "disagree": 54, "too_close_to_tell": 148}}, "PBEsol against r²SCAN+rVV10": {"on_each_member's_sign": {"agree": 43, "disagree": 0}, "on_each_pair's_order": {"agree": 737, "disagree": 28, "too_close_to_tell": 138}, "mean_difference": 0.00707, "mean_absolute_difference_as_percent_of_the_mean_size": 9.3, "mean_absolute_difference_in_changes_between_members_as_percent_of_their_mean_size": 22.6}, "RPBE against r²SCAN+rVV10": {"on_each_member's_sign": {"agree": 43, "disagree": 0}, "on_each_pair's_order": {"agree": 720, "disagree": 45, "too_close_to_tell": 138}, "mean_difference": -0.0224, "mean_absolute_difference_as_percent_of_the_mean_size": 14.8, "mean_absolute_difference_in_changes_between_members_as_percent_of_their_mean_size": 28.1}}}, {"quantity": "adsorption energy, in eV", "methods_and_checks": ["Plane-wave PAW in the DFT code. Sites and paths were searched on a learned potential that was corrected to each member's first method, and were converged in every semilocal one, while any hybrid's values are single points. An adsorption energy is from the clean slab and the free atom, and is negative where the atom binds. Against 26 measured adsorption energies of metal atoms, nearly all on metals, r²SCAN+rVV10's median error is 26% (0.53 eV; always guessing the measured median gives 15%), and it binds too strongly in 21. That misses our mark of 10%."], "members": [{"member": "H", "note": "Its own record lists a doubt.", "r²SCAN+rVV10": -2.919, "PBEsol": -2.992, "RPBE": -2.642}, {"member": "B", "note": "Its own record lists a doubt.", "r²SCAN+rVV10": -6.884, "PBEsol": -7.102, "RPBE": -6.339}, {"member": "N", "note": "Its own record lists a doubt.", "r²SCAN+rVV10": -4.624, "PBEsol": -5.339, "RPBE": -4.491}, {"member": "O", "note": "Its own record lists a doubt.", "r²SCAN+rVV10": -4.205, "PBEsol": -4.71, "RPBE": -3.792}, {"member": "F", "note": "Its own record lists a doubt.", "r²SCAN+rVV10": -2.954, "PBEsol": -3.217, "RPBE": -2.707}, {"member": "Na", "note": "Its own record lists a doubt.", "r²SCAN+rVV10": -3.181, "PBEsol": -3.023, "RPBE": -2.638}, {"member": "Mg", "note": "Its own record lists a doubt.", "r²SCAN+rVV10": -3.507, "PBEsol": -3.26, "RPBE": -2.661}, {"member": "Al", "note": "Its own record lists a doubt.", "r²SCAN+rVV10": -5.277, "PBEsol": -5.18, "RPBE": -4.425}, {"member": "Si", "note": "Its own record lists a doubt.", "r²SCAN+rVV10": -6.481, "PBEsol": -6.542, "RPBE": -5.689}, {"member": "P", "note": "Its own record lists a doubt.", "r²SCAN+rVV10": -5.89, "PBEsol": -6.107, "RPBE": -5.208}, {"member": "S", "note": "Its own record lists a doubt.", "r²SCAN+rVV10": -5.405, "PBEsol": -5.635, "RPBE": -4.672}, {"member": "Cl", "note": "Its own record lists a doubt.", "r²SCAN+rVV10": -2.995, "PBEsol": -3.073, "RPBE": -2.301}, {"member": "Ti", "note": "Its own record lists a doubt.", "r²SCAN+rVV10": -6.652, "PBEsol": -7.357, "RPBE": -6.32}, {"member": "V", "note": "Its own record lists a doubt.", "r²SCAN+rVV10": -5.102, "PBEsol": -5.937, "RPBE": -4.967}, {"member": "Cr", "note": "Its own record lists a doubt.", "r²SCAN+rVV10": -3.664, "PBEsol": -3.829, "RPBE": -3.107}, {"member": "Mn", "note": "Its own record lists a doubt.", "r²SCAN+rVV10": -4.276, "PBEsol": -4.365, "RPBE": -3.53}, {"member": "Fe", "note": "Its own record lists a doubt.", "r²SCAN+rVV10": -4.682, "PBEsol": -4.916, "RPBE": -3.896}, {"member": "Co", "note": "Its own record lists a doubt.", "r²SCAN+rVV10": -4.154, "PBEsol": -4.478, "RPBE": -3.414}, {"member": "Ni", "note": "Its own record lists a doubt.", "r²SCAN+rVV10": -4.183, "PBEsol": -4.393, "RPBE": -3.392}, {"member": "Cu", "note": "Its own record lists a doubt.", "r²SCAN+rVV10": -3.73, "PBEsol": -3.6, "RPBE": -2.788}, {"member": "Ga", "note": "Its own record lists a doubt.", "r²SCAN+rVV10": -4.475, "PBEsol": -4.41, "RPBE": -3.585}, {"member": "Ge", "note": "Its own record lists a doubt.", "r²SCAN+rVV10": -5.786, "PBEsol": -5.816, "RPBE": -4.913}, {"member": "Y", "note": "Its own record lists a doubt.", "r²SCAN+rVV10": -7.581, "PBEsol": -7.575, "RPBE": -6.56}, {"member": "Zr", "note": "Its own record lists a doubt.", "r²SCAN+rVV10": -8.061, "PBEsol": -8.583, "RPBE": -7.438}, {"member": "Nb", "note": "Its own record lists a doubt.", "r²SCAN+rVV10": -7.006, "PBEsol": -7.635, "RPBE": -6.525}, {"member": "Mo", "note": "Its own record lists a doubt.", "r²SCAN+rVV10": -4.503, "PBEsol": -5.442, "RPBE": -4.302}, {"member": "Ru", "note": "Its own record lists a doubt.", "r²SCAN+rVV10": -4.816, "PBEsol": -5.271, "RPBE": -4.066}, {"member": "Rh", "note": "Its own record lists a doubt.", "r²SCAN+rVV10": -4.167, "PBEsol": -4.803, "RPBE": -3.6}, {"member": "Pd", "note": "Its own record lists a doubt.", "r²SCAN+rVV10": -3.777, "PBEsol": -3.669, "RPBE": -2.677}, {"member": "Ag", "note": "Its own record lists a doubt.", "r²SCAN+rVV10": -3.063, "PBEsol": -2.894, "RPBE": -2.111}, {"member": "In", "note": "Its own record lists a doubt.", "r²SCAN+rVV10": -4.174, "PBEsol": -4.049, "RPBE": -3.261}, {"member": "Sn", "note": "Its own record lists a doubt.", "r²SCAN+rVV10": -5.444, "PBEsol": -5.407, "RPBE": -4.514}, {"member": "Sb", "note": "Its own record lists a doubt.", "r²SCAN+rVV10": -5.038, "PBEsol": -5.143, "RPBE": -4.187}, {"member": "Hf", "note": "Its own record lists a doubt.", "r²SCAN+rVV10": -8.505, "PBEsol": -8.652, "RPBE": -7.468}, {"member": "Ta", "note": "Its own record lists a doubt.", "r²SCAN+rVV10": -8.315, "PBEsol": -8.718, "RPBE": -7.456}, {"member": "W", "note": "Its own record lists a doubt.", "r²SCAN+rVV10": -6.372, "PBEsol": -7.061, "RPBE": -5.894}, {"member": "Re", "note": "Its own record lists a doubt.", "r²SCAN+rVV10": -5.213, "PBEsol": -5.79, "RPBE": -4.518}, {"member": "Os", "note": "Its own record lists a doubt.", "r²SCAN+rVV10": -5.53, "PBEsol": -5.976, "RPBE": -4.72}, {"member": "Ir", "note": "Its own record lists a doubt.", "r²SCAN+rVV10": -5.038, "PBEsol": -5.581, "RPBE": -4.309}, {"member": "Pt", "note": "Its own record lists a doubt.", "r²SCAN+rVV10": -4.844, "PBEsol": -4.994, "RPBE": -3.876}, {"member": "Au", "note": "Its own record lists a doubt.", "r²SCAN+rVV10": -3.359, "PBEsol": -3.222, "RPBE": -2.314}, {"member": "Pb", "note": "Its own record lists a doubt.", "r²SCAN+rVV10": -5.069, "PBEsol": -5.063, "RPBE": -4.196}, {"member": "Bi", "note": "Its own record lists a doubt.", "r²SCAN+rVV10": -4.617, "PBEsol": -4.79, "RPBE": -3.848}], "agreement": {"margin": 0.02, "all methods": {"on_each_member's_sign": {"agree": 43, "disagree": 0}, "on_each_pair's_order": {"agree": 824, "disagree": 63, "too_close_to_tell": 16}}, "PBEsol against r²SCAN+rVV10": {"on_each_member's_sign": {"agree": 43, "disagree": 0}, "on_each_pair's_order": {"agree": 839, "disagree": 54, "too_close_to_tell": 10}, "mean_difference": -0.234, "mean_absolute_difference_as_percent_of_the_mean_size": 5.9, "mean_absolute_difference_in_changes_between_members_as_percent_of_their_mean_size": 21.4}, "RPBE against r²SCAN+rVV10": {"on_each_member's_sign": {"agree": 43, "disagree": 0}, "on_each_pair's_order": {"agree": 842, "disagree": 42, "too_close_to_tell": 19}, "mean_difference": 0.702, "mean_absolute_difference_as_percent_of_the_mean_size": 14.0, "mean_absolute_difference_in_changes_between_members_as_percent_of_their_mean_size": 17.3}}}, {"quantity": "barrier for exchange with a surface atom, in eV", "methods_and_checks": ["Plane-wave PAW in the DFT code. Sites and paths were searched on a learned potential that was corrected to each member's first method, and were converged in every semilocal one, while any hybrid's values are single points. In an exchange the adatom takes a surface atom's place, and that atom becomes the adatom. On flat faces, mostly of metals, r²SCAN+rVV10's barriers have a median error of 26% against 87 measurements, which misses our mark of 20%."], "members": [{"member": "V", "note": "Its own record lists a doubt.", "RPBE": 0.972}, {"member": "W", "note": "Its own record lists a doubt.", "r²SCAN+rVV10": 0.967, "PBEsol": 1.258, "RPBE": 0.863}, {"member": "Re", "note": "Its own record lists a doubt.", "r²SCAN+rVV10": 0.841, "PBEsol": 1.04, "RPBE": 0.701}, {"member": "Ir", "note": "Its own record lists a doubt.", "r²SCAN+rVV10": 1.168, "PBEsol": 1.219, "RPBE": 0.934}], "agreement": {"margin": 0.02, "all methods": {"on_each_member's_sign": {"agree": 3, "disagree": 0}, "on_each_pair's_order": {"agree": 2, "disagree": 1}}, "r²SCAN+rVV10 against RPBE": {"on_each_member's_sign": {"agree": 3, "disagree": 0}, "on_each_pair's_order": {"agree": 3, "disagree": 0}, "mean_difference": 0.159, "mean_absolute_difference_as_percent_of_the_mean_size": 19.1, "mean_absolute_difference_in_changes_between_members_as_percent_of_their_mean_size": 55.8}, "PBEsol against RPBE": {"on_each_member's_sign": {"agree": 3, "disagree": 0}, "on_each_pair's_order": {"agree": 2, "disagree": 1}, "mean_difference": 0.34, "mean_absolute_difference_as_percent_of_the_mean_size": 40.8, "mean_absolute_difference_in_changes_between_members_as_percent_of_their_mean_size": 47.2}}}]}